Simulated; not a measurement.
{"material": "CaAg on β-Ga₂O₃(010)", "family": "contacts to zinc oxide and gallium oxide", "design": {"semiconductor": "beta-Ga2O3", "face": "(010)", "contact": "CaAg"}, "name": "CaAg on β-Ga₂O₃(010)", "semiconductor": "beta-Ga2O3", "semiconductor_face": "(010)", "contact": "CaAg", "contact_structure": "relaxed from COD 1509163", "contact_space_group": "Cmcm", "spin": "none, so any magnetic order is left out", "terminating_element": null, "segregated_element": null, "method": "Periodic cells of alternating semiconductor and contact, each with two interfaces and its own orientation of the contact, which takes the strain. The learned potential PET-MAD chose each cell's endings and arrangement. The DFT code then relaxed all but the semiconductor's middle in r²SCAN (PAW, 480 eV). A barrier joins r²SCAN's Fermi level to the bulk's HSE06 band edges through the electrostatic potential in that middle. It and the interface energy are means of the cell's two interfaces. The interface energy is against the bulk semiconductor and the strained contact, whose strain energy is the learned potential's, at the chemical potentials given, which are in the middle of any range that is left free, and against the pure element for any added atoms. That with no reservoir has each cell at the potentials that favour it least, of those that the two crystals allow. A relaxation has settled once its forces are under 0.12 eV/Å and the next step promises under 0.03 eV, or once they are under 0.35 eV/Å and two steps have gained under 0.03 eV.", "check_against_measurements": {"summary": "This method failed its comparison with measurements on such contacts. Against published electron barriers of 28 contacts on ZnO and β-Ga₂O₃, it was 0.57 eV off (root mean square), and 0.28 eV too low on average. The difference between two contacts was 0.75 eV off, which is worse than the 0.25 eV of predicting none, as it makes barriers vary with the metal far more than measured ones do. Compounds and interface energies are unchecked. That comparison came before the search was made to favour stoichiometric faces, and a rerun of most of its cases was still worse than predicting none. The calculated gaps of ZnO and β-Ga₂O₃ are only 2.50 and 4.19 eV, against a measured 3.35 (as quoted in Allen's thesis, University of Canterbury, 2008) and 4.88 (as quoted by Mock et al., Physical Review B 96, 245205, 2017), so hole barriers are probably too low. So these values are this method's, and aren't known to be a real contact's.", "properties": {}}, "notes": ["every interface is clean and at 0 K; the search lets the outer 3 to 4 Å of each crystal mix, which for a reactive metal can take up most or all of the contact, as that may be only 11 Å thick", "the search is short and can miss the lowest arrangement, and the barriers have no image lowering or band bending", "the k-mesh is shifted to leave out the zone's centre, so states at a band's very edge aren't sampled; a negative barrier means that the Fermi level lies in the band, and its size is rough", "in choosing the cells, any more or less O than a stoichiometric face has was priced at whichever end of the semiconductor's range of chemical potentials favours it least"], "caution": "Some of these results are doubtful; see the notes after them.", "electron_barrier_eV": 0.2, "hole_barrier_eV": 3.98, "hse06_band_gap_eV": 4.19, "interface_energy_J_per_m2": -1.77, "interface_energy_with_no_reservoir_J_per_m2": -1.07, "values_are": "means over the cells", "cells_without_a_result": 0, "barrier_standard_error_eV": 0.17, "barrier_standard_error_is": "from the difference between a cell's two interfaces", "chemical_potentials_against_the_elements_eV": {"Ga": -2.61, "O": -1.74, "Ca": -0.31, "Ag": -0.31}, "cells": [{"contact_face": "(001)", "contact_strains_percent": [5.7, -6.0], "area_angstrom2": 69.1, "formula": "Ag14Ca19Ga63O95", "electron_barrier_eV": 0.04, "hole_barrier_eV": 4.15, "interface_energy_J_per_m2": -1.41, "depth_of_the_deepest_atom_whose_bonding_differs_from_the_bulks_angstrom": 4.6, "k_mesh": [6, 2, 1], "largest_force_eV_per_angstrom": 0.059, "relaxation_settled": true, "thickest_mixed_layer_angstrom": 3.4, "contact_atoms": 33, "contact_atoms_over_3.6_angstrom_from_the_semiconductors": 9, "structure_from_the_learned_potential": {"lattice_angstrom": [[5.808, 0.0, 0.0], [2.884, 11.902, 0.0], [-2.802, -2.785, 36.626]], "species": ["Ag", "Ag", "Ag", "Ca", "Ag", "Ca", "Ga", "Ca", "Ga", "O", "O", "Ca", "O", "Ca", "Ga", "O", "O", "O", "Ca", "Ga", "O", "Ga", "O", "O", "O", "O", "Ga", "Ga", "Ga", "O", "O", "O", "Ga", "Ga", "Ga", "O", "O", "O", "O", "Ga", "O", "O", "O", "O", "Ga", "O", "O", "Ga", "Ga", "Ga", "Ga", "Ga", "Ga", "Ga", "O", "O", "O", "O", "O", "O", "Ga", "Ga", "Ga", "Ga", "O", "O", "O", "O", "O", "O", "Ga", "Ga", "Ga", "Ga", "O", "O", "O", "O", "O", "O", "Ga", "Ga", "Ga", "Ga", "O", "O", "O", "O", "O", "O", "Ga", "Ga", "Ga", "Ga", "O", "O", "O", "O", "O", "O", "Ga", "Ga", "Ga", "Ga", "O", "O", "O", "O", "O", "O", "Ga", "Ga", "Ga", "Ga", "O", "O", "O", "O", "O", "O", "Ga", "Ga", "Ga", "Ga", "O", "O", "O", "O", "O", "O", "Ga", "Ga", "Ga", "Ga", "O", "O", "O", "O", "O", "O", "Ga", "O", "Ga", "Ga", "O", "O", "O", "Ga", "O", "O", "O", "Ga", "O", "Ga", "Ga", "O", "O", "O", "Ga", "O", "Ca", "O", "Ca", "Ca", "O", "Ga", "O", "Ca", "O", "Ca", "Ga", "O", "Ga", "Ca", "Ag", "Ca", "Ag", "Ag", "Ag", "Ca", "Ca", "Ca", "Ag", "Ag", "Ag", "Ca", "Ca", "Ca", "Ag", "Ag", "Ag"], "cartesian_positions_angstrom": [[6.9, 10.047, -17.291], [2.526, 5.594, -16.983], [0.482, 0.98, -15.834], [3.466, 2.826, -15.586], [7.259, 7.788, -15.653], [4.182, 9.252, -15.478], [2.989, -0.093, -15.654], [3.849, 6.143, -14.011], [7.334, 10.586, -13.962], [4.571, 8.179, -13.719], [2.976, 3.794, -13.637], [6.488, 3.557, -13.66], [5.546, 5.307, -12.549], [6.445, 7.474, -12.563], [5.518, 0.287, -12.272], [6.614, 9.794, -12.295], [6.186, 1.987, -12.16], [2.628, 6.126, -12.092], [4.402, 9.769, -12.135], [3.04, 4.319, -11.892], [4.248, 11.807, -10.818], [5.792, 4.818, -10.772], [1.596, 3.825, -10.731], [4.353, 0.065, -10.754], [4.564, 7.966, -10.7], [4.203, 3.888, -10.549], [2.991, 7.081, -10.536], [1.292, 1.842, -10.518], [7.156, 10.047, -10.499], [7.239, 8.057, -10.455], [5.864, 5.852, -9.247], [2.729, 2.021, -9.197], [4.323, 1.052, -9.192], [4.264, 10.933, -9.16], [5.739, 7.813, -9.147], [5.822, 9.894, -9.15], [2.693, 10.0, -9.14], [2.894, 5.95, -9.096], [5.912, 1.966, -9.079], [2.994, 4.028, -9.007], [4.522, 7.868, -7.643], [4.282, 0.058, -7.635], [1.57, 3.872, -7.643], [4.358, 11.882, -7.605], [5.798, 4.884, -7.646], [7.11, 8.026, -7.624], [4.213, 3.952, -7.567], [2.886, 7.039, -7.584], [7.311, 10.029, -7.554], [1.316, 1.891, -7.531], [4.338, 10.826, -6.07], [4.329, 1.071, -6.078], [2.988, 4.069, -6.026], [5.705, 7.826, -6.063], [2.735, 9.937, -6.096], [5.926, 1.974, -6.064], [5.917, 9.838, -6.114], [2.748, 2.07, -6.108], [2.843, 5.993, -6.089], [5.855, 5.891, -6.116], [5.802, 4.873, -4.557], [2.89, 7.029, -4.557], [7.328, 10.013, -4.557], [1.364, 1.888, -4.557], [4.192, 3.996, -4.557], [4.5, 7.906, -4.557], [1.58, 3.888, -4.557], [7.111, 8.013, -4.557], [4.309, 0.045, -4.557], [4.382, 11.857, -4.557], [4.339, 10.824, -3.038], [4.352, 1.078, -3.038], [2.982, 4.062, -3.038], [5.709, 7.839, -3.038], [2.729, 9.947, -3.038], [5.962, 1.955, -3.038], [5.926, 9.839, -3.038], [2.766, 2.062, -3.038], [2.847, 5.996, -3.038], [5.844, 5.906, -3.038], [5.802, 4.873, -1.519], [2.89, 7.029, -1.519], [7.328, 10.013, -1.519], [1.364, 1.888, -1.519], [4.192, 3.996, -1.519], [4.5, 7.906, -1.519], [1.58, 3.888, -1.519], [7.111, 8.013, -1.519], [4.309, 0.045, -1.519], [4.382, 11.857, -1.519], [4.339, 10.824, 0.0], [4.352, 1.078, 0.0], [2.982, 4.062, 0.0], [5.709, 7.839, 0.0], [2.729, 9.947, 0.0], [5.962, 1.955, 0.0], [5.926, 9.839, 0.0], [2.766, 2.062, 0.0], [2.847, 5.996, 0.0], [5.844, 5.906, 0.0], [5.802, 4.873, 1.519], [2.89, 7.029, 1.519], [7.328, 10.013, 1.519], [1.364, 1.888, 1.519], [4.192, 3.996, 1.519], [4.5, 7.906, 1.519], [1.58, 3.888, 1.519], [7.111, 8.013, 1.519], [4.309, 0.045, 1.519], [4.382, 11.857, 1.519], [4.339, 10.824, 3.038], [4.352, 1.078, 3.038], [2.982, 4.062, 3.038], [5.709, 7.839, 3.038], [2.729, 9.947, 3.038], [5.962, 1.955, 3.038], [5.926, 9.839, 3.038], [2.766, 2.062, 3.038], [2.847, 5.996, 3.038], [5.844, 5.906, 3.038], [5.802, 4.873, 4.557], [2.89, 7.029, 4.557], [7.328, 10.013, 4.557], [1.364, 1.888, 4.557], [4.192, 3.996, 4.557], [4.5, 7.906, 4.557], [1.58, 3.888, 4.557], [7.111, 8.013, 4.557], [4.309, 0.045, 4.557], [4.382, 11.857, 4.557], [4.386, 10.864, 6.127], [4.312, 1.078, 6.093], [2.958, 4.046, 5.992], [5.689, 7.841, 6.04], [2.793, 9.928, 6.061], [5.938, 1.926, 6.086], [5.96, 9.824, 6.164], [2.731, 2.068, 6.079], [2.834, 5.98, 6.062], [5.892, 5.935, 6.088], [7.441, 10.094, 7.509], [4.237, 4.071, 7.506], [1.272, 1.819, 7.604], [2.974, 6.942, 7.582], [1.523, 3.96, 7.59], [4.195, 0.056, 7.662], [4.603, 7.764, 7.648], [5.804, 4.994, 7.665], [7.254, 8.071, 7.72], [4.282, 11.777, 7.731], [2.733, 2.141, 8.862], [2.971, 4.067, 8.838], [5.882, 1.902, 9.108], [6.03, 7.832, 9.152], [4.249, 1.141, 9.227], [2.888, 6.033, 9.188], [8.197, 10.105, 9.241], [5.788, 5.91, 9.326], [3.995, 11.077, 9.485], [5.134, 9.467, 9.563], [3.322, 8.237, 10.249], [3.251, 3.968, 10.709], [1.533, 2.12, 10.78], [6.64, 10.372, 10.876], [7.014, 7.923, 10.892], [4.691, 5.311, 10.875], [3.85, 0.835, 11.069], [1.678, 5.628, 11.143], [5.995, 3.973, 11.308], [4.434, 2.76, 12.235], [3.819, 11.309, 12.341], [7.97, 10.332, 12.714], [4.219, 6.562, 13.001], [7.398, 8.219, 13.335], [4.653, 9.123, 13.568], [6.618, 11.846, 13.615], [1.075, 1.66, 13.818], [6.098, 5.01, 13.954], [3.046, 4.464, 14.46], [4.487, 7.032, 16.028], [5.621, 3.101, 16.222], [3.561, 11.036, 15.738], [1.582, 5.893, 16.308], [2.768, 2.006, 15.961], [6.262, 9.843, 15.955], [2.747, 3.917, 18.536], [3.923, 0.12, 18.337], [7.266, 8.352, 18.252], [5.768, 5.336, 18.441], [1.112, 1.024, 18.098], [4.346, 9.994, 18.651]]}, "structure_relaxed_in_r2scan": {"lattice_angstrom": [[5.808, 0.0, 0.0], [2.884, 11.902, 0.0], [-2.84, -2.862, 36.683]], "species": ["Ag", "Ag", "Ag", "Ca", "Ag", "Ca", "Ga", "Ca", "Ga", "O", "O", "Ca", "O", "Ca", "Ga", "O", "O", "O", "Ca", "Ga", "O", "Ga", "O", "O", "O", "O", "Ga", "Ga", "Ga", "O", "O", "O", "Ga", "Ga", "Ga", "O", "O", "O", "O", "Ga", "O", "O", "O", "O", "Ga", "O", "O", "Ga", "Ga", "Ga", "Ga", "Ga", "Ga", "Ga", "O", "O", "O", "O", "O", "O", "Ga", "Ga", "Ga", "Ga", "O", "O", "O", "O", "O", "O", "Ga", "Ga", "Ga", "Ga", "O", "O", "O", "O", "O", "O", "Ga", "Ga", "Ga", "Ga", "O", "O", "O", "O", "O", "O", "Ga", "Ga", "Ga", "Ga", "O", "O", "O", "O", "O", "O", "Ga", "Ga", "Ga", "Ga", "O", "O", "O", "O", "O", "O", "Ga", "Ga", "Ga", "Ga", "O", "O", "O", "O", "O", "O", "Ga", "Ga", "Ga", "Ga", "O", "O", "O", "O", "O", "O", "Ga", "Ga", "Ga", "Ga", "O", "O", "O", "O", "O", "O", "Ga", "O", "Ga", "Ga", "O", "O", "O", "Ga", "O", "O", "O", "Ga", "O", "Ga", "Ga", "O", "O", "O", "Ga", "O", "Ca", "O", "Ca", "Ca", "O", "Ga", "O", "Ca", "O", "Ca", "Ga", "O", "Ga", "Ca", "Ag", "Ca", "Ag", "Ag", "Ag", "Ca", "Ca", "Ca", "Ag", "Ag", "Ag", "Ca", "Ca", "Ca", "Ag", "Ag", "Ag"], "cartesian_positions_angstrom": [[6.948, 10.085, -17.251], [2.494, 5.655, -16.965], [0.456, 0.997, -15.776], [3.463, 2.812, -15.571], [7.206, 7.817, -15.633], [4.124, 9.234, -15.467], [2.904, -0.096, -15.68], [3.827, 6.171, -14.021], [7.336, 10.481, -14.034], [4.55, 8.199, -13.669], [2.962, 3.797, -13.62], [6.477, 3.556, -13.688], [5.541, 5.301, -12.519], [6.396, 7.494, -12.538], [5.002, 0.572, -12.571], [6.653, 9.782, -12.244], [6.149, 1.984, -12.157], [2.639, 6.129, -12.072], [4.433, 9.968, -12.244], [3.041, 4.322, -11.89], [4.414, 11.786, -10.724], [5.805, 4.779, -10.775], [1.612, 3.8, -10.694], [4.435, 0.072, -10.739], [4.556, 8.051, -10.671], [4.202, 3.873, -10.541], [3.013, 7.105, -10.548], [1.24, 1.738, -10.547], [7.195, 10.064, -10.49], [7.249, 8.052, -10.41], [5.851, 5.847, -9.249], [2.715, 2.017, -9.138], [4.313, 1.051, -9.197], [4.318, 10.901, -9.137], [5.746, 7.82, -9.169], [5.895, 9.883, -9.068], [2.721, 10.006, -9.103], [2.909, 5.948, -9.098], [5.91, 1.96, -9.063], [2.974, 4.013, -9.037], [4.532, 7.856, -7.63], [4.288, 0.057, -7.622], [1.57, 3.883, -7.609], [4.364, 11.873, -7.577], [5.789, 4.888, -7.658], [7.122, 8.007, -7.574], [4.201, 3.966, -7.567], [2.897, 7.018, -7.595], [7.323, 10.021, -7.569], [1.328, 1.885, -7.558], [4.342, 10.822, -6.074], [4.338, 1.073, -6.092], [2.986, 4.064, -6.055], [5.717, 7.824, -6.088], [2.733, 9.946, -6.072], [5.942, 1.963, -6.054], [5.924, 9.837, -6.076], [2.752, 2.067, -6.077], [2.849, 5.989, -6.072], [5.846, 5.886, -6.104], [5.802, 4.873, -4.557], [2.89, 7.029, -4.557], [7.328, 10.013, -4.557], [1.364, 1.888, -4.557], [4.192, 3.996, -4.557], [4.5, 7.906, -4.557], [1.58, 3.888, -4.557], [7.111, 8.013, -4.557], [4.309, 0.045, -4.557], [4.382, 11.857, -4.557], [4.339, 10.824, -3.038], [4.352, 1.078, -3.038], [2.982, 4.062, -3.038], [5.709, 7.839, -3.038], [2.729, 9.947, -3.038], [5.962, 1.955, -3.038], [5.926, 9.839, -3.038], [2.766, 2.062, -3.038], [2.847, 5.996, -3.038], [5.844, 5.906, -3.038], [5.802, 4.873, -1.519], [2.89, 7.029, -1.519], [7.328, 10.013, -1.519], [1.364, 1.888, -1.519], [4.192, 3.996, -1.519], [4.5, 7.906, -1.519], [1.58, 3.888, -1.519], [7.111, 8.013, -1.519], [4.309, 0.045, -1.519], [4.382, 11.857, -1.519], [4.339, 10.824, 0.0], [4.352, 1.078, 0.0], [2.982, 4.062, 0.0], [5.709, 7.839, 0.0], [2.729, 9.947, 0.0], [5.962, 1.955, 0.0], [5.926, 9.839, 0.0], [2.766, 2.062, 0.0], [2.847, 5.996, 0.0], [5.844, 5.906, 0.0], [5.802, 4.873, 1.519], [2.89, 7.029, 1.519], [7.328, 10.013, 1.519], [1.364, 1.888, 1.519], [4.192, 3.996, 1.519], [4.5, 7.906, 1.519], [1.58, 3.888, 1.519], [7.111, 8.013, 1.519], [4.309, 0.045, 1.519], [4.382, 11.857, 1.519], [4.339, 10.824, 3.038], [4.352, 1.078, 3.038], [2.982, 4.062, 3.038], [5.709, 7.839, 3.038], [2.729, 9.947, 3.038], [5.962, 1.955, 3.038], [5.926, 9.839, 3.038], [2.766, 2.062, 3.038], [2.847, 5.996, 3.038], [5.844, 5.906, 3.038], [5.802, 4.873, 4.557], [2.89, 7.029, 4.557], [7.328, 10.013, 4.557], [1.364, 1.888, 4.557], [4.192, 3.996, 4.557], [4.5, 7.906, 4.557], [1.58, 3.888, 4.557], [7.111, 8.013, 4.557], [4.309, 0.045, 4.557], [4.382, 11.857, 4.557], [4.393, 10.857, 6.131], [4.315, 1.072, 6.105], [2.957, 4.053, 6.014], [5.684, 7.842, 6.078], [2.793, 9.939, 6.036], [5.938, 1.928, 6.06], [5.971, 9.834, 6.127], [2.74, 2.068, 6.04], [2.83, 5.982, 6.047], [5.875, 5.93, 6.078], [7.464, 10.073, 7.516], [4.234, 4.085, 7.499], [1.27, 1.83, 7.601], [2.963, 6.948, 7.586], [1.532, 3.979, 7.555], [4.212, 0.041, 7.649], [4.567, 7.793, 7.614], [5.803, 5.006, 7.682], [7.21, 8.053, 7.66], [4.282, 11.791, 7.692], [2.735, 2.153, 8.822], [2.969, 4.082, 8.845], [5.872, 1.968, 9.054], [6.101, 7.818, 9.202], [4.261, 1.164, 9.193], [2.84, 6.029, 9.166], [8.228, 10.051, 9.222], [5.762, 5.925, 9.324], [4.028, 11.072, 9.477], [5.187, 9.424, 9.563], [3.402, 8.236, 10.357], [3.263, 3.95, 10.697], [1.547, 2.059, 10.771], [6.662, 10.396, 10.905], [7.081, 7.909, 10.89], [4.716, 5.276, 10.948], [3.867, 0.825, 10.984], [1.695, 5.605, 11.192], [6.019, 3.933, 11.292], [4.451, 2.673, 12.228], [3.798, 11.204, 12.53], [7.884, 10.353, 12.789], [4.246, 6.518, 13.1], [7.393, 8.226, 13.441], [4.644, 9.05, 13.75], [6.568, 11.784, 13.84], [1.09, 1.703, 13.866], [6.052, 4.863, 14.017], [3.015, 4.361, 14.443], [4.463, 7.03, 16.132], [5.539, 3.029, 16.32], [3.525, 11.026, 15.918], [1.56, 5.843, 16.31], [2.684, 1.965, 16.061], [6.204, 9.8, 16.107], [2.675, 3.863, 18.656], [3.875, 0.085, 18.443], [7.283, 8.282, 18.296], [5.746, 5.287, 18.503], [1.081, 1.026, 18.246], [4.403, 9.905, 18.696]]}}, {"contact_face": "(111)", "contact_strains_percent": [2.0, -6.3], "area_angstrom2": 69.1, "formula": "Ag18Ca22Ga64O98", "electron_barrier_eV": 0.05, "hole_barrier_eV": 4.14, "interface_energy_J_per_m2": -1.76, "k_mesh": [6, 2, 1], "largest_force_eV_per_angstrom": 0.093, "relaxation_settled": true, "thickest_mixed_layer_angstrom": 3.7, "contact_atoms": 40, "contact_atoms_over_3.6_angstrom_from_the_semiconductors": 16, "structure_from_the_learned_potential": {"lattice_angstrom": [[5.808, 0.0, 0.0], [2.884, 11.902, 0.0], [-5.182, -7.029, 39.803]], "species": ["Ag", "Ag", "Ca", "Ca", "Ag", "O", "Ag", "Ga", "Ca", "Ca", "Ga", "Ca", "O", "O", "Ca", "Ga", "O", "O", "O", "Ca", "O", "Ga", "Ga", "O", "O", "Ga", "O", "O", "O", "Ga", "Ga", "O", "O", "O", "O", "O", "Ga", "Ga", "Ga", "O", "O", "Ga", "Ga", "Ga", "Ga", "Ga", "O", "O", "O", "O", "O", "O", "Ga", "Ga", "Ga", "Ga", "O", "O", "O", "O", "O", "O", "Ga", "Ga", "Ga", "Ga", "O", "O", "O", "O", "O", "O", "Ga", "Ga", "Ga", "Ga", "O", "O", "O", "O", "O", "O", "Ga", "Ga", "Ga", "Ga", "O", "O", "O", "O", "O", "O", "Ga", "Ga", "Ga", "Ga", "O", "O", "O", "O", "O", "O", "Ga", "Ga", "Ga", "Ga", "O", "O", "O", "O", "O", "O", "Ga", "Ga", "Ga", "Ga", "O", "O", "O", "O", "O", "O", "Ga", "Ga", "Ga", "Ga", "O", "O", "O", "O", "O", "O", "Ga", "O", "O", "O", "Ga", "Ga", "O", "O", "Ga", "O", "Ga", "O", "Ga", "O", "Ga", "O", "Ga", "O", "O", "O", "Ga", "O", "O", "O", "O", "Ga", "Ga", "O", "Ga", "O", "Ga", "Ca", "O", "O", "O", "Ca", "O", "O", "Ca", "O", "Ga", "O", "Ca", "Ca", "Ga", "Ga", "Ag", "Ag", "Ag", "Ag", "Ca", "Ca", "Ca", "Ca", "Ag", "Ag", "Ag", "Ag", "Ag", "Ag", "Ca", "Ca", "Ca", "Ca", "Ag", "Ag", "Ag", "Ag", "Ca", "Ca"], "cartesian_positions_angstrom": [[7.952, 9.895, -16.579], [3.83, 4.066, -16.398], [6.628, 3.525, -16.05], [5.421, 9.074, -15.326], [2.719, 9.858, -13.861], [3.569, 1.465, -13.388], [5.459, 5.963, -14.438], [7.099, 7.668, -13.195], [2.911, 3.53, -12.941], [5.57, 1.038, -12.58], [4.469, 8.168, -12.752], [5.638, 11.456, -12.466], [0.967, 2.915, -11.784], [7.292, 7.19, -11.289], [5.844, 5.204, -11.289], [3.037, 6.426, -10.707], [7.279, 11.909, -10.925], [3.546, 4.618, -10.965], [4.33, 11.949, -10.736], [7.7, 9.587, -10.821], [4.366, 7.661, -10.804], [1.457, 1.87, -10.37], [4.436, 0.935, -9.359], [5.871, 9.661, -9.343], [3.023, 2.239, -9.455], [4.423, 10.833, -9.187], [5.742, 5.913, -9.188], [2.714, 5.948, -8.975], [5.956, 2.006, -9.078], [5.49, 7.78, -9.085], [3.185, 4.119, -9.0], [2.898, 9.88, -8.972], [1.614, 3.834, -7.704], [4.294, 0.05, -7.744], [4.448, 11.911, -7.657], [7.042, 8.024, -7.64], [2.815, 7.073, -7.542], [5.883, 4.938, -7.647], [7.376, 9.995, -7.602], [4.31, 3.96, -7.536], [4.426, 7.923, -7.554], [1.255, 1.904, -7.473], [4.344, 10.842, -6.089], [4.294, 1.006, -6.122], [3.011, 4.065, -6.033], [5.69, 7.845, -6.043], [2.739, 9.961, -6.082], [5.887, 1.937, -6.047], [5.92, 9.858, -6.136], [2.739, 2.064, -6.132], [2.821, 5.977, -6.072], [5.888, 5.911, -6.092], [5.802, 4.873, -4.557], [2.89, 7.029, -4.557], [7.328, 10.013, -4.557], [1.364, 1.888, -4.557], [4.192, 3.996, -4.557], [4.5, 7.906, -4.557], [1.58, 3.888, -4.557], [7.111, 8.013, -4.557], [4.309, 0.045, -4.557], [4.382, 11.857, -4.557], [4.339, 10.824, -3.038], [4.352, 1.078, -3.038], [2.982, 4.062, -3.038], [5.709, 7.839, -3.038], [2.729, 9.947, -3.038], [5.962, 1.955, -3.038], [5.926, 9.839, -3.038], [2.766, 2.062, -3.038], [2.847, 5.996, -3.038], [5.844, 5.906, -3.038], [5.802, 4.873, -1.519], [2.89, 7.029, -1.519], [7.328, 10.013, -1.519], [1.364, 1.888, -1.519], [4.192, 3.996, -1.519], [4.5, 7.906, -1.519], [1.58, 3.888, -1.519], [7.111, 8.013, -1.519], [4.309, 0.045, -1.519], [4.382, 11.857, -1.519], [4.339, 10.824, 0.0], [4.352, 1.078, 0.0], [2.982, 4.062, 0.0], [5.709, 7.839, 0.0], [2.729, 9.947, 0.0], [5.962, 1.955, 0.0], [5.926, 9.839, 0.0], [2.766, 2.062, 0.0], [2.847, 5.996, 0.0], [5.844, 5.906, 0.0], [5.802, 4.873, 1.519], [2.89, 7.029, 1.519], [7.328, 10.013, 1.519], [1.364, 1.888, 1.519], [4.192, 3.996, 1.519], [4.5, 7.906, 1.519], [1.58, 3.888, 1.519], [7.111, 8.013, 1.519], [4.309, 0.045, 1.519], [4.382, 11.857, 1.519], [4.339, 10.824, 3.038], [4.352, 1.078, 3.038], [2.982, 4.062, 3.038], [5.709, 7.839, 3.038], [2.729, 9.947, 3.038], [5.962, 1.955, 3.038], [5.926, 9.839, 3.038], [2.766, 2.062, 3.038], [2.847, 5.996, 3.038], [5.844, 5.906, 3.038], [5.802, 4.873, 4.557], [2.89, 7.029, 4.557], [7.328, 10.013, 4.557], [1.364, 1.888, 4.557], [4.192, 3.996, 4.557], [4.5, 7.906, 4.557], [1.58, 3.888, 4.557], [7.111, 8.013, 4.557], [4.309, 0.045, 4.557], [4.382, 11.857, 4.557], [4.333, 10.841, 6.081], [4.347, 1.137, 6.012], [2.978, 4.07, 6.035], [5.683, 7.822, 6.045], [2.746, 9.9, 6.091], [5.948, 2.011, 6.091], [5.903, 9.799, 6.118], [2.756, 2.093, 6.121], [2.848, 6.005, 6.102], [5.851, 5.909, 6.115], [7.33, 10.003, 7.549], [7.144, 11.914, 7.485], [4.2, 4.064, 7.578], [1.58, 3.934, 7.642], [1.297, 1.945, 7.643], [5.813, 4.918, 7.669], [4.36, 11.913, 7.608], [4.51, 7.824, 7.652], [2.877, 6.99, 7.646], [7.104, 8.001, 7.656], [4.172, 1.137, 8.876], [2.668, 2.124, 9.089], [3.029, 4.048, 9.052], [5.785, 1.997, 9.107], [5.693, 7.823, 9.116], [2.772, 9.967, 9.1], [4.357, 10.915, 9.137], [2.796, 5.978, 9.228], [5.94, 9.935, 9.194], [5.824, 5.725, 9.345], [7.379, 10.233, 10.491], [4.402, 0.291, 10.535], [4.414, 7.98, 10.663], [6.975, 8.085, 10.593], [3.821, 3.916, 10.784], [5.591, 4.497, 10.745], [2.777, 7.115, 10.675], [4.441, 11.876, 10.692], [6.076, 1.293, 10.896], [0.85, 3.097, 11.42], [5.704, 7.366, 11.924], [3.011, 1.785, 11.763], [5.536, 5.573, 12.276], [7.996, 10.127, 12.235], [2.456, 6.749, 12.425], [4.524, 10.536, 12.581], [5.958, 0.919, 12.798], [5.576, 8.425, 13.404], [6.03, 2.964, 13.682], [3.054, 0.079, 13.341], [7.665, 11.586, 13.604], [3.803, 2.921, 13.642], [7.84, 8.432, 13.693], [3.468, 4.98, 13.024], [3.167, 2.869, 15.443], [3.136, 10.479, 15.483], [1.796, 0.647, 15.345], [7.643, 5.148, 15.905], [2.142, 8.806, 17.212], [4.787, 4.853, 16.281], [5.088, 8.288, 15.631], [0.862, 2.718, 17.608], [3.387, 6.097, 18.6], [-1.864, 0.063, 17.113], [1.03, -0.653, 17.882], [6.337, 6.623, 17.817], [-0.22, 9.252, 18.82], [3.719, 2.938, 18.691], [-0.444, 0.663, 19.931], [3.415, 6.338, 21.823], [0.478, 6.918, 20.831], [2.466, 0.82, 20.401], [-0.632, 3.438, 21.198], [2.756, 9.509, 20.282], [2.703, -1.95, 21.488], [2.181, 4.098, 20.7], [0.305, -0.451, 22.554], [-1.44, 4.96, 24.207], [1.438, 5.834, 24.276], [-2.549, -0.257, 24.071]]}, "structure_relaxed_in_r2scan": {"lattice_angstrom": [[5.808, 0.0, 0.0], [2.884, 11.902, 0.0], [-5.218, -7.079, 39.753]], "species": ["Ag", "Ag", "Ca", "Ca", "Ag", "O", "Ag", "Ga", "Ca", "Ca", "Ga", "Ca", "O", "O", "Ca", "Ga", "O", "O", "O", "Ca", "O", "Ga", "Ga", "O", "O", "Ga", "O", "O", "O", "Ga", "Ga", "O", "O", "O", "O", "O", "Ga", "Ga", "Ga", "O", "O", "Ga", "Ga", "Ga", "Ga", "Ga", "O", "O", "O", "O", "O", "O", "Ga", "Ga", "Ga", "Ga", "O", "O", "O", "O", "O", "O", "Ga", "Ga", "Ga", "Ga", "O", "O", "O", "O", "O", "O", "Ga", "Ga", "Ga", "Ga", "O", "O", "O", "O", "O", "O", "Ga", "Ga", "Ga", "Ga", "O", "O", "O", "O", "O", "O", "Ga", "Ga", "Ga", "Ga", "O", "O", "O", "O", "O", "O", "Ga", "Ga", "Ga", "Ga", "O", "O", "O", "O", "O", "O", "Ga", "Ga", "Ga", "Ga", "O", "O", "O", "O", "O", "O", "Ga", "Ga", "Ga", "Ga", "O", "O", "O", "O", "O", "O", "Ga", "O", "O", "O", "Ga", "Ga", "O", "O", "Ga", "O", "Ga", "O", "Ga", "O", "Ga", "O", "Ga", "O", "O", "O", "Ga", "O", "O", "O", "O", "Ga", "Ga", "O", "Ga", "O", "Ga", "Ca", "O", "O", "O", "Ca", "O", "O", "Ca", "O", "Ga", "O", "Ca", "Ca", "Ga", "Ga", "Ag", "Ag", "Ag", "Ag", "Ca", "Ca", "Ca", "Ca", "Ag", "Ag", "Ag", "Ag", "Ag", "Ag", "Ca", "Ca", "Ca", "Ca", "Ag", "Ag", "Ag", "Ag", "Ca", "Ca"], "cartesian_positions_angstrom": [[7.794, 10.119, -16.732], [3.748, 4.142, -16.403], [6.546, 3.586, -16.038], [5.433, 9.084, -15.272], [2.601, 9.768, -13.945], [3.604, 1.553, -13.364], [5.24, 5.888, -14.41], [6.955, 7.486, -13.251], [2.93, 3.607, -12.974], [5.583, 1.085, -12.597], [4.599, 8.48, -12.561], [5.664, 11.544, -12.52], [1.018, 2.938, -11.753], [7.322, 7.137, -11.334], [5.903, 5.153, -11.294], [3.079, 6.398, -10.74], [7.294, 11.919, -10.922], [3.617, 4.571, -10.922], [4.37, 11.964, -10.725], [7.711, 9.548, -10.889], [4.359, 7.726, -10.688], [1.488, 1.879, -10.359], [4.441, 0.918, -9.35], [5.923, 9.68, -9.241], [3.002, 2.206, -9.329], [4.437, 10.837, -9.209], [5.753, 5.925, -9.173], [2.733, 5.933, -8.974], [5.962, 1.99, -9.059], [5.466, 7.791, -9.079], [3.225, 4.106, -9.026], [2.902, 9.89, -8.996], [1.635, 3.836, -7.636], [4.31, 0.031, -7.72], [4.449, 11.904, -7.653], [7.062, 8.027, -7.582], [2.817, 7.052, -7.548], [5.906, 4.944, -7.656], [7.37, 9.985, -7.655], [4.319, 3.976, -7.533], [4.428, 7.902, -7.516], [1.276, 1.9, -7.482], [4.34, 10.843, -6.116], [4.31, 1.002, -6.138], [3.019, 4.058, -6.066], [5.707, 7.851, -6.067], [2.717, 9.994, -6.079], [5.906, 1.92, -6.032], [5.923, 9.86, -6.094], [2.754, 2.048, -6.09], [2.84, 5.973, -6.055], [5.878, 5.908, -6.08], [5.802, 4.873, -4.557], [2.89, 7.029, -4.557], [7.328, 10.013, -4.557], [1.364, 1.888, -4.557], [4.192, 3.996, -4.557], [4.5, 7.906, -4.557], [1.58, 3.888, -4.557], [7.111, 8.013, -4.557], [4.309, 0.045, -4.557], [4.382, 11.857, -4.557], [4.339, 10.824, -3.038], [4.352, 1.078, -3.038], [2.982, 4.062, -3.038], [5.709, 7.839, -3.038], [2.729, 9.947, -3.038], [5.962, 1.955, -3.038], [5.926, 9.839, -3.038], [2.766, 2.062, -3.038], [2.847, 5.996, -3.038], [5.844, 5.906, -3.038], [5.802, 4.873, -1.519], [2.89, 7.029, -1.519], [7.328, 10.013, -1.519], [1.364, 1.888, -1.519], [4.192, 3.996, -1.519], [4.5, 7.906, -1.519], [1.58, 3.888, -1.519], [7.111, 8.013, -1.519], [4.309, 0.045, -1.519], [4.382, 11.857, -1.519], [4.339, 10.824, 0.0], [4.352, 1.078, 0.0], [2.982, 4.062, 0.0], [5.709, 7.839, 0.0], [2.729, 9.947, 0.0], [5.962, 1.955, 0.0], [5.926, 9.839, 0.0], [2.766, 2.062, 0.0], [2.847, 5.996, 0.0], [5.844, 5.906, 0.0], [5.802, 4.873, 1.519], [2.89, 7.029, 1.519], [7.328, 10.013, 1.519], [1.364, 1.888, 1.519], [4.192, 3.996, 1.519], [4.5, 7.906, 1.519], [1.58, 3.888, 1.519], [7.111, 8.013, 1.519], [4.309, 0.045, 1.519], [4.382, 11.857, 1.519], [4.339, 10.824, 3.038], [4.352, 1.078, 3.038], [2.982, 4.062, 3.038], [5.709, 7.839, 3.038], [2.729, 9.947, 3.038], [5.962, 1.955, 3.038], [5.926, 9.839, 3.038], [2.766, 2.062, 3.038], [2.847, 5.996, 3.038], [5.844, 5.906, 3.038], [5.802, 4.873, 4.557], [2.89, 7.029, 4.557], [7.328, 10.013, 4.557], [1.364, 1.888, 4.557], [4.192, 3.996, 4.557], [4.5, 7.906, 4.557], [1.58, 3.888, 4.557], [7.111, 8.013, 4.557], [4.309, 0.045, 4.557], [4.382, 11.857, 4.557], [4.338, 10.84, 6.093], [4.344, 1.124, 6.026], [2.971, 4.067, 6.062], [5.702, 7.825, 6.08], [2.745, 9.914, 6.066], [5.961, 1.982, 6.079], [5.908, 9.811, 6.094], [2.761, 2.091, 6.051], [2.844, 6.006, 6.088], [5.852, 5.906, 6.097], [7.344, 9.991, 7.569], [7.156, 11.902, 7.479], [4.201, 4.051, 7.565], [1.577, 3.94, 7.614], [1.293, 1.929, 7.663], [5.81, 4.923, 7.666], [4.355, 11.895, 7.595], [4.514, 7.817, 7.657], [2.87, 6.978, 7.647], [7.101, 7.991, 7.629], [4.181, 1.107, 8.911], [2.688, 2.122, 8.998], [3.033, 4.029, 9.053], [5.788, 1.983, 9.079], [5.682, 7.828, 9.157], [2.804, 9.974, 9.074], [4.387, 10.938, 9.165], [2.809, 5.982, 9.213], [5.958, 9.933, 9.147], [5.823, 5.714, 9.335], [7.431, 10.195, 10.52], [4.424, 0.256, 10.529], [4.51, 7.884, 10.727], [7.026, 8.11, 10.506], [3.833, 3.847, 10.731], [5.589, 4.462, 10.756], [2.827, 7.146, 10.676], [4.457, 11.872, 10.721], [6.082, 1.294, 10.934], [0.889, 3.106, 11.406], [5.953, 7.252, 12.004], [3.031, 1.685, 11.889], [5.425, 5.515, 12.28], [8.07, 10.056, 12.241], [2.166, 6.729, 12.344], [4.606, 10.415, 12.654], [5.866, 1.008, 12.793], [5.645, 8.355, 13.437], [5.951, 3.056, 13.718], [3.1, 0.012, 13.341], [7.732, 11.569, 13.695], [3.739, 2.964, 13.63], [7.883, 8.432, 13.818], [3.321, 4.965, 12.95], [3.109, 2.984, 15.456], [3.269, 10.462, 15.558], [1.633, 0.824, 15.42], [7.717, 5.39, 15.837], [2.138, 8.708, 17.127], [4.804, 4.888, 16.237], [5.107, 8.084, 15.653], [0.919, 2.93, 17.645], [3.437, 6.1, 18.597], [-1.853, 0.015, 17.071], [1.065, -0.572, 17.944], [6.365, 6.536, 17.932], [-0.239, 9.147, 18.708], [3.842, 2.905, 18.499], [-0.521, 0.754, 19.839], [3.362, 6.18, 21.845], [0.417, 6.963, 20.937], [2.354, 0.973, 20.595], [-0.716, 3.454, 21.316], [2.716, 9.55, 20.169], [2.657, -1.896, 21.392], [2.097, 4.134, 20.443], [0.25, -0.487, 22.51], [-1.49, 4.842, 24.257], [1.354, 5.857, 24.249], [-2.606, -0.192, 23.975]]}}, {"contact_face": "(111)", "contact_strains_percent": [-0.9, -3.6], "area_angstrom2": 69.1, "formula": "Ag17Ca21Ga58O91", "electron_barrier_eV": 0.57, "hole_barrier_eV": 3.62, "interface_energy_J_per_m2": -2.14, "rough_electron_barriers_at_the_semiconductors_upper_and_lower_faces_from_the_field_in_its_middle_eV": [0.92, 0.21], "k_mesh": [6, 2, 1], "largest_force_eV_per_angstrom": 0.074, "relaxation_settled": true, "thickest_mixed_layer_angstrom": 3.5, "contact_atoms": 38, "contact_atoms_over_3.6_angstrom_from_the_semiconductors": 18, "structure_from_the_learned_potential": {"lattice_angstrom": [[5.808, 0.0, 0.0], [2.884, 11.902, 0.0], [2.533, -1.03, 37.186]], "species": ["Ag", "Ca", "Ag", "Ca", "Ag", "Ga", "Ag", "O", "Ca", "O", "Ca", "Ca", "Ga", "O", "Ca", "Ca", "O", "O", "O", "Ga", "O", "Ga", "O", "O", "O", "Ga", "Ga", "Ga", "O", "O", "O", "Ga", "O", "Ga", "O", "Ga", "O", "O", "Ga", "O", "O", "Ga", "Ga", "Ga", "Ga", "Ga", "O", "O", "O", "O", "O", "O", "Ga", "Ga", "Ga", "Ga", "O", "O", "O", "O", "O", "O", "Ga", "Ga", "Ga", "Ga", "O", "O", "O", "O", "O", "O", "Ga", "Ga", "Ga", "Ga", "O", "O", "O", "O", "O", "O", "Ga", "Ga", "Ga", "Ga", "O", "O", "O", "O", "O", "O", "Ga", "Ga", "Ga", "Ga", "O", "O", "O", "O", "O", "O", "Ga", "Ga", "Ga", "Ga", "O", "O", "O", "O", "O", "O", "Ga", "Ga", "Ga", "Ga", "O", "O", "O", "O", "O", "O", "Ga", "Ga", "Ga", "Ga", "O", "O", "O", "O", "O", "O", "O", "O", "O", "Ga", "O", "Ga", "O", "Ga", "Ga", "O", "O", "Ga", "Ga", "O", "Ga", "O", "O", "Ga", "O", "O", "O", "Ga", "O", "Ga", "O", "O", "Ca", "O", "Ca", "Ca", "Ca", "Ca", "O", "Ag", "Ag", "Ag", "Ag", "Ca", "Ca", "Ag", "Ag", "Ag", "Ca", "Ag", "Ag", "Ca", "Ca", "Ca", "Ca", "Ag", "Ag", "Ag", "Ag", "Ca", "Ca"], "cartesian_positions_angstrom": [[7.843, 11.903, -16.144], [1.731, 8.559, -16.121], [7.49, 5.329, -14.843], [1.035, 2.166, -14.356], [4.533, 8.476, -14.674], [3.553, 10.767, -14.523], [3.53, 6.393, -13.11], [2.629, 1.649, -13.016], [6.43, 11.619, -12.964], [5.938, 3.03, -12.536], [3.788, 3.372, -12.443], [6.45, 7.642, -12.437], [6.741, 4.671, -12.04], [7.215, 9.626, -11.9], [3.641, 9.462, -11.606], [1.287, 1.644, -10.986], [2.218, 3.861, -10.868], [4.861, 11.237, -10.828], [4.59, 0.355, -10.761], [4.452, 6.053, -10.609], [5.032, 7.911, -10.652], [6.905, 10.548, -10.352], [3.02, 5.986, -9.295], [2.698, 9.979, -9.254], [5.823, 5.94, -9.187], [4.315, 10.857, -9.092], [2.74, 4.057, -9.058], [4.403, 1.23, -9.095], [5.972, 2.09, -9.053], [2.786, 2.076, -9.054], [5.933, 9.826, -8.912], [5.744, 7.84, -8.897], [4.107, 4.025, -7.651], [2.932, 6.94, -7.697], [4.342, 0.04, -7.636], [5.716, 4.872, -7.675], [7.194, 7.992, -7.646], [4.362, 11.852, -7.592], [1.357, 1.902, -7.595], [1.519, 3.949, -7.598], [4.473, 7.942, -7.534], [7.39, 10.017, -7.531], [4.38, 10.818, -6.054], [4.355, 1.08, -6.083], [2.976, 4.074, -6.046], [5.711, 7.805, -6.004], [2.773, 9.927, -6.072], [5.958, 1.972, -6.078], [5.959, 9.816, -6.082], [2.766, 2.07, -6.099], [2.843, 6.008, -6.107], [5.817, 5.888, -6.115], [5.802, 4.873, -4.557], [2.89, 7.029, -4.557], [7.328, 10.013, -4.557], [1.364, 1.888, -4.557], [4.192, 3.996, -4.557], [4.5, 7.906, -4.557], [1.58, 3.888, -4.557], [7.111, 8.013, -4.557], [4.309, 0.045, -4.557], [4.382, 11.857, -4.557], [4.339, 10.824, -3.038], [4.352, 1.078, -3.038], [2.982, 4.062, -3.038], [5.709, 7.839, -3.038], [2.729, 9.947, -3.038], [5.962, 1.955, -3.038], [5.926, 9.839, -3.038], [2.766, 2.062, -3.038], [2.847, 5.996, -3.038], [5.844, 5.906, -3.038], [5.802, 4.873, -1.519], [2.89, 7.029, -1.519], [7.328, 10.013, -1.519], [1.364, 1.888, -1.519], [4.192, 3.996, -1.519], [4.5, 7.906, -1.519], [1.58, 3.888, -1.519], [7.111, 8.013, -1.519], [4.309, 0.045, -1.519], [4.382, 11.857, -1.519], [4.339, 10.824, 0.0], [4.352, 1.078, 0.0], [2.982, 4.062, 0.0], [5.709, 7.839, 0.0], [2.729, 9.947, 0.0], [5.962, 1.955, 0.0], [5.926, 9.839, 0.0], [2.766, 2.062, 0.0], [2.847, 5.996, 0.0], [5.844, 5.906, 0.0], [5.802, 4.873, 1.519], [2.89, 7.029, 1.519], [7.328, 10.013, 1.519], [1.364, 1.888, 1.519], [4.192, 3.996, 1.519], [4.5, 7.906, 1.519], [1.58, 3.888, 1.519], [7.111, 8.013, 1.519], [4.309, 0.045, 1.519], [4.382, 11.857, 1.519], [4.339, 10.824, 3.038], [4.352, 1.078, 3.038], [2.982, 4.062, 3.038], [5.709, 7.839, 3.038], [2.729, 9.947, 3.038], [5.962, 1.955, 3.038], [5.926, 9.839, 3.038], [2.766, 2.062, 3.038], [2.847, 5.996, 3.038], [5.844, 5.906, 3.038], [5.802, 4.873, 4.557], [2.89, 7.029, 4.557], [7.328, 10.013, 4.557], [1.364, 1.888, 4.557], [4.192, 3.996, 4.557], [4.5, 7.906, 4.557], [1.58, 3.888, 4.557], [7.111, 8.013, 4.557], [4.309, 0.045, 4.557], [4.382, 11.857, 4.557], [4.331, 10.808, 6.071], [4.38, 1.092, 6.073], [2.989, 4.077, 6.044], [5.707, 7.823, 6.018], [2.724, 9.919, 6.086], [5.983, 1.985, 6.101], [5.911, 9.814, 6.06], [2.794, 2.08, 6.101], [2.817, 5.998, 6.096], [5.863, 5.904, 6.094], [4.434, 7.869, 7.519], [4.338, 0.018, 7.586], [4.25, 4.084, 7.573], [7.293, 10.002, 7.588], [1.619, 3.918, 7.623], [1.406, 1.892, 7.622], [7.08, 7.972, 7.624], [2.848, 6.987, 7.645], [5.864, 4.927, 7.657], [4.327, 11.878, 7.594], [5.787, 9.89, 8.886], [5.603, 7.966, 8.947], [3.097, 3.912, 9.026], [2.836, 2.01, 9.054], [4.36, 0.955, 9.142], [5.944, 1.919, 9.111], [2.64, 9.838, 9.122], [4.174, 10.858, 9.091], [5.92, 6.017, 9.207], [2.994, 6.088, 9.297], [1.736, 4.023, 10.448], [1.523, 5.907, 10.519], [4.387, 3.801, 10.536], [6.025, 2.907, 10.715], [4.254, 0.443, 10.913], [5.157, 8.071, 10.772], [6.253, 10.25, 11.102], [4.243, 11.094, 10.932], [4.472, 5.921, 11.131], [3.03, 2.244, 11.521], [0.059, 0.017, 12.457], [3.177, 8.919, 11.081], [7.822, 9.875, 12.688], [6.751, 6.348, 12.984], [6.342, 2.913, 13.296], [3.222, -0.042, 14.288], [2.9, 5.161, 14.411], [5.719, 4.68, 15.641], [7.444, 8.954, 14.543], [4.636, 7.402, 14.663], [5.613, 1.358, 15.494], [4.249, 10.275, 15.511], [2.746, 2.405, 15.656], [5.513, 5.59, 18.665], [4.095, -0.481, 16.955], [5.49, 8.497, 17.559], [4.093, 2.752, 19.307], [8.518, 5.99, 17.442], [7.064, 0.124, 18.04], [8.443, 9.122, 17.641], [6.976, 3.227, 18.234], [7.272, 7.529, 19.772], [6.569, 1.538, 20.694], [4.58, -1.31, 20.101], [7.121, 4.621, 21.161]]}, "structure_relaxed_in_r2scan": {"lattice_angstrom": [[5.808, 0.0, 0.0], [2.884, 11.902, 0.0], [2.638, -0.898, 37.14]], "species": ["Ag", "Ca", "Ag", "Ca", "Ag", "Ga", "Ag", "O", "Ca", "O", "Ca", "Ca", "Ga", "O", "Ca", "Ca", "O", "O", "O", "Ga", "O", "Ga", "O", "O", "O", "Ga", "Ga", "Ga", "O", "O", "O", "Ga", "O", "Ga", "O", "Ga", "O", "O", "Ga", "O", "O", "Ga", "Ga", "Ga", "Ga", "Ga", "O", "O", "O", "O", "O", "O", "Ga", "Ga", "Ga", "Ga", "O", "O", "O", "O", "O", "O", "Ga", "Ga", "Ga", "Ga", "O", "O", "O", "O", "O", "O", "Ga", "Ga", "Ga", "Ga", "O", "O", "O", "O", "O", "O", "Ga", "Ga", "Ga", "Ga", "O", "O", "O", "O", "O", "O", "Ga", "Ga", "Ga", "Ga", "O", "O", "O", "O", "O", "O", "Ga", "Ga", "Ga", "Ga", "O", "O", "O", "O", "O", "O", "Ga", "Ga", "Ga", "Ga", "O", "O", "O", "O", "O", "O", "Ga", "Ga", "Ga", "Ga", "O", "O", "O", "O", "O", "O", "O", "O", "O", "Ga", "O", "Ga", "O", "Ga", "Ga", "O", "O", "Ga", "Ga", "O", "Ga", "O", "O", "Ga", "O", "O", "O", "Ga", "O", "Ga", "O", "O", "Ca", "O", "Ca", "Ca", "Ca", "Ca", "O", "Ag", "Ag", "Ag", "Ag", "Ca", "Ca", "Ag", "Ag", "Ag", "Ca", "Ag", "Ag", "Ca", "Ca", "Ca", "Ca", "Ag", "Ag", "Ag", "Ag", "Ca", "Ca"], "cartesian_positions_angstrom": [[7.866, 12.168, -16.113], [1.765, 8.655, -16.061], [8.079, 5.069, -15.606], [1.238, 2.26, -14.359], [4.447, 8.519, -14.638], [3.519, 10.874, -14.502], [3.192, 6.341, -13.277], [2.754, 1.675, -12.96], [6.484, 11.633, -13.035], [6.128, 3.182, -12.546], [3.958, 3.414, -12.489], [6.299, 7.674, -12.47], [6.945, 4.793, -11.949], [7.113, 9.618, -11.891], [3.528, 9.478, -11.624], [1.405, 1.696, -11.011], [2.385, 3.834, -10.839], [4.821, 11.228, -10.796], [4.552, 0.328, -10.74], [4.395, 6.052, -10.667], [4.934, 7.928, -10.639], [6.761, 10.557, -10.373], [3.006, 5.977, -9.258], [2.637, 9.961, -9.238], [5.793, 5.956, -9.183], [4.245, 10.837, -9.084], [2.794, 4.05, -9.031], [4.417, 1.211, -9.103], [5.984, 2.082, -9.066], [2.802, 2.063, -8.987], [5.876, 9.82, -8.884], [5.681, 7.841, -8.908], [4.137, 4.021, -7.619], [2.902, 6.942, -7.69], [4.337, 0.039, -7.623], [5.735, 4.895, -7.684], [7.148, 7.982, -7.618], [4.347, 11.85, -7.588], [1.358, 1.9, -7.608], [1.532, 3.952, -7.581], [4.444, 7.939, -7.511], [7.368, 10.012, -7.547], [4.367, 10.816, -6.063], [4.351, 1.079, -6.092], [2.976, 4.073, -6.056], [5.709, 7.809, -6.024], [2.755, 9.934, -6.066], [5.963, 1.957, -6.07], [5.949, 9.822, -6.057], [2.76, 2.07, -6.069], [2.835, 6.004, -6.093], [5.82, 5.892, -6.102], [5.802, 4.873, -4.557], [2.89, 7.029, -4.557], [7.328, 10.013, -4.557], [1.364, 1.888, -4.557], [4.192, 3.996, -4.557], [4.5, 7.906, -4.557], [1.58, 3.888, -4.557], [7.111, 8.013, -4.557], [4.309, 0.045, -4.557], [4.382, 11.857, -4.557], [4.339, 10.824, -3.038], [4.352, 1.078, -3.038], [2.982, 4.062, -3.038], [5.709, 7.839, -3.038], [2.729, 9.947, -3.038], [5.962, 1.955, -3.038], [5.926, 9.839, -3.038], [2.766, 2.062, -3.038], [2.847, 5.996, -3.038], [5.844, 5.906, -3.038], [5.802, 4.873, -1.519], [2.89, 7.029, -1.519], [7.328, 10.013, -1.519], [1.364, 1.888, -1.519], [4.192, 3.996, -1.519], [4.5, 7.906, -1.519], [1.58, 3.888, -1.519], [7.111, 8.013, -1.519], [4.309, 0.045, -1.519], [4.382, 11.857, -1.519], [4.339, 10.824, 0.0], [4.352, 1.078, 0.0], [2.982, 4.062, 0.0], [5.709, 7.839, 0.0], [2.729, 9.947, 0.0], [5.962, 1.955, 0.0], [5.926, 9.839, 0.0], [2.766, 2.062, 0.0], [2.847, 5.996, 0.0], [5.844, 5.906, 0.0], [5.802, 4.873, 1.519], [2.89, 7.029, 1.519], [7.328, 10.013, 1.519], [1.364, 1.888, 1.519], [4.192, 3.996, 1.519], [4.5, 7.906, 1.519], [1.58, 3.888, 1.519], [7.111, 8.013, 1.519], [4.309, 0.045, 1.519], [4.382, 11.857, 1.519], [4.339, 10.824, 3.038], [4.352, 1.078, 3.038], [2.982, 4.062, 3.038], [5.709, 7.839, 3.038], [2.729, 9.947, 3.038], [5.962, 1.955, 3.038], [5.926, 9.839, 3.038], [2.766, 2.062, 3.038], [2.847, 5.996, 3.038], [5.844, 5.906, 3.038], [5.802, 4.873, 4.557], [2.89, 7.029, 4.557], [7.328, 10.013, 4.557], [1.364, 1.888, 4.557], [4.192, 3.996, 4.557], [4.5, 7.906, 4.557], [1.58, 3.888, 4.557], [7.111, 8.013, 4.557], [4.309, 0.045, 4.557], [4.382, 11.857, 4.557], [4.324, 10.813, 6.078], [4.367, 1.086, 6.085], [2.982, 4.071, 6.058], [5.703, 7.82, 6.037], [2.718, 9.926, 6.06], [5.979, 1.961, 6.088], [5.907, 9.818, 6.049], [2.783, 2.075, 6.075], [2.818, 5.999, 6.088], [5.852, 5.9, 6.086], [4.42, 7.855, 7.512], [4.332, -0.002, 7.574], [4.235, 4.085, 7.56], [7.296, 9.986, 7.591], [1.601, 3.918, 7.587], [1.376, 1.895, 7.639], [7.054, 7.962, 7.602], [2.829, 6.978, 7.655], [5.849, 4.936, 7.668], [4.334, 11.876, 7.591], [5.826, 9.885, 8.935], [5.568, 7.966, 8.962], [3.078, 3.925, 9.03], [2.816, 2.013, 9.011], [4.326, 0.932, 9.137], [5.892, 1.921, 9.092], [2.709, 9.77, 9.022], [4.196, 10.845, 9.086], [5.899, 6.025, 9.206], [2.947, 6.044, 9.276], [1.679, 4.003, 10.411], [1.49, 5.877, 10.529], [4.336, 3.804, 10.533], [5.968, 2.877, 10.736], [4.16, 0.401, 10.883], [5.058, 8.074, 10.753], [6.11, 10.238, 11.251], [4.149, 11.116, 10.905], [4.434, 5.926, 11.176], [2.957, 2.225, 11.5], [-0.023, 0.033, 12.453], [3.07, 8.922, 11.038], [7.797, 9.88, 12.681], [6.781, 6.292, 13.042], [6.173, 2.924, 13.322], [3.148, 0.08, 14.31], [3.067, 5.447, 14.467], [5.825, 4.803, 15.717], [7.603, 8.962, 14.559], [4.794, 7.532, 14.682], [5.659, 1.407, 15.542], [4.418, 10.252, 15.593], [2.816, 2.622, 15.48], [5.548, 5.53, 18.96], [4.187, -0.504, 16.899], [5.627, 8.418, 17.597], [4.235, 2.542, 18.95], [8.653, 6.024, 17.525], [7.206, 0.208, 17.996], [8.591, 9.179, 17.645], [7.152, 3.327, 18.178], [7.435, 7.577, 19.768], [6.683, 1.911, 20.665], [4.702, -1.282, 20.078], [7.745, 4.826, 21.164]]}}, {"contact_face": "(001)", "contact_strains_percent": [5.8, -6.1], "area_angstrom2": 69.1, "formula": "Ag14Ca20Ga58O91", "electron_barrier_eV": 0.17, "hole_barrier_eV": 4.02, "interface_energy_J_per_m2": -1.78, "rough_electron_barriers_at_the_semiconductors_upper_and_lower_faces_from_the_field_in_its_middle_eV": [-0.42, 0.76], "k_mesh": [6, 2, 1], "largest_force_eV_per_angstrom": 0.073, "relaxation_settled": true, "thickest_mixed_layer_angstrom": 1.5, "contact_atoms": 34, "contact_atoms_over_3.6_angstrom_from_the_semiconductors": 17, "structure_from_the_learned_potential": {"lattice_angstrom": [[5.808, 0.0, 0.0], [2.884, 11.902, 0.0], [-1.029, -4.186, 36.069]], "species": ["Ag", "Ag", "Ag", "Ag", "Ca", "Ca", "Ca", "O", "O", "Ca", "Ca", "Ca", "O", "O", "O", "Ca", "O", "Ga", "Ga", "O", "O", "O", "Ga", "Ga", "Ga", "O", "Ga", "O", "O", "Ga", "O", "O", "O", "O", "O", "Ga", "Ga", "O", "Ga", "Ga", "Ga", "Ga", "Ga", "O", "O", "O", "O", "O", "O", "Ga", "Ga", "Ga", "Ga", "O", "O", "O", "O", "O", "O", "Ga", "Ga", "Ga", "Ga", "O", "O", "O", "O", "O", "O", "Ga", "Ga", "Ga", "Ga", "O", "O", "O", "O", "O", "O", "Ga", "Ga", "Ga", "Ga", "O", "O", "O", "O", "O", "O", "Ga", "Ga", "Ga", "Ga", "O", "O", "O", "O", "O", "O", "Ga", "Ga", "Ga", "Ga", "O", "O", "O", "O", "O", "O", "Ga", "Ga", "Ga", "Ga", "O", "O", "O", "O", "O", "O", "Ga", "Ga", "Ga", "Ga", "O", "O", "O", "O", "O", "O", "Ga", "Ga", "O", "O", "O", "O", "Ga", "Ga", "O", "O", "Ga", "O", "Ga", "Ga", "O", "O", "O", "O", "Ga", "O", "Ga", "Ga", "O", "O", "O", "O", "Ga", "Ga", "O", "Ca", "O", "Ca", "Ca", "Ca", "O", "Ca", "Ag", "Ag", "Ca", "Ca", "Ag", "Ag", "Ca", "Ca", "Ca", "Ag", "Ag", "Ag", "Ca", "Ca", "Ca", "Ag", "Ag", "Ag"], "cartesian_positions_angstrom": [[4.521, 8.792, -14.078], [5.331, 5.094, -14.114], [2.664, 1.101, -13.976], [5.881, 2.434, -13.725], [7.442, 7.794, -13.606], [2.418, 4.301, -13.075], [8.384, 11.585, -12.516], [7.728, 9.464, -12.094], [1.942, 6.215, -11.999], [5.687, 10.138, -11.466], [4.103, 6.174, -11.149], [2.212, 1.574, -10.997], [4.085, 0.384, -10.891], [3.188, 3.831, -10.89], [4.088, 11.514, -10.859], [5.33, 3.27, -10.827], [4.326, 8.305, -10.638], [2.504, 8.82, -10.462], [7.106, 6.551, -10.28], [5.796, 5.27, -9.685], [5.985, 1.915, -9.219], [2.738, 5.939, -9.178], [4.42, 0.899, -9.151], [4.192, 10.976, -9.103], [5.597, 8.17, -9.103], [5.814, 10.017, -9.056], [2.91, 3.972, -8.991], [2.694, 9.924, -8.991], [2.884, 2.014, -8.91], [5.776, 4.895, -7.745], [4.515, 7.724, -7.661], [4.168, 4.068, -7.615], [1.527, 3.885, -7.661], [4.355, 0.02, -7.563], [4.335, 11.894, -7.556], [2.836, 6.998, -7.605], [1.345, 1.89, -7.597], [7.085, 8.013, -7.554], [7.257, 10.019, -7.519], [4.309, 10.809, -6.049], [4.342, 1.108, -6.06], [2.979, 4.069, -6.016], [5.729, 7.786, -6.041], [2.724, 9.899, -6.069], [5.944, 2.005, -6.094], [5.878, 9.811, -6.096], [2.759, 2.096, -6.077], [2.833, 5.986, -6.086], [5.861, 5.858, -6.163], [5.802, 4.873, -4.557], [2.89, 7.029, -4.557], [7.328, 10.013, -4.557], [1.364, 1.888, -4.557], [4.192, 3.996, -4.557], [4.5, 7.906, -4.557], [1.58, 3.888, -4.557], [7.111, 8.013, -4.557], [4.309, 0.045, -4.557], [4.382, 11.857, -4.557], [4.339, 10.824, -3.038], [4.352, 1.078, -3.038], [2.982, 4.062, -3.038], [5.709, 7.839, -3.038], [2.729, 9.947, -3.038], [5.962, 1.955, -3.038], [5.926, 9.839, -3.038], [2.766, 2.062, -3.038], [2.847, 5.996, -3.038], [5.844, 5.906, -3.038], [5.802, 4.873, -1.519], [2.89, 7.029, -1.519], [7.328, 10.013, -1.519], [1.364, 1.888, -1.519], [4.192, 3.996, -1.519], [4.5, 7.906, -1.519], [1.58, 3.888, -1.519], [7.111, 8.013, -1.519], [4.309, 0.045, -1.519], [4.382, 11.857, -1.519], [4.339, 10.824, 0.0], [4.352, 1.078, 0.0], [2.982, 4.062, 0.0], [5.709, 7.839, 0.0], [2.729, 9.947, 0.0], [5.962, 1.955, 0.0], [5.926, 9.839, 0.0], [2.766, 2.062, 0.0], [2.847, 5.996, 0.0], [5.844, 5.906, 0.0], [5.802, 4.873, 1.519], [2.89, 7.029, 1.519], [7.328, 10.013, 1.519], [1.364, 1.888, 1.519], [4.192, 3.996, 1.519], [4.5, 7.906, 1.519], [1.58, 3.888, 1.519], [7.111, 8.013, 1.519], [4.309, 0.045, 1.519], [4.382, 11.857, 1.519], [4.339, 10.824, 3.038], [4.352, 1.078, 3.038], [2.982, 4.062, 3.038], [5.709, 7.839, 3.038], [2.729, 9.947, 3.038], [5.962, 1.955, 3.038], [5.926, 9.839, 3.038], [2.766, 2.062, 3.038], [2.847, 5.996, 3.038], [5.844, 5.906, 3.038], [5.802, 4.873, 4.557], [2.89, 7.029, 4.557], [7.328, 10.013, 4.557], [1.364, 1.888, 4.557], [4.192, 3.996, 4.557], [4.5, 7.906, 4.557], [1.58, 3.888, 4.557], [7.111, 8.013, 4.557], [4.309, 0.045, 4.557], [4.382, 11.857, 4.557], [4.351, 10.817, 6.041], [4.321, 1.082, 6.078], [3.007, 4.074, 6.036], [5.718, 7.793, 6.01], [2.751, 9.93, 6.057], [5.923, 1.984, 6.078], [5.926, 9.826, 6.08], [2.742, 2.092, 6.152], [2.855, 5.988, 6.12], [5.85, 5.866, 6.144], [7.325, 10.027, 7.484], [1.271, 1.898, 7.568], [7.139, 7.995, 7.566], [4.353, 11.876, 7.577], [4.233, 3.953, 7.622], [4.478, 7.931, 7.569], [2.906, 6.985, 7.68], [5.807, 4.92, 7.737], [4.315, 0.05, 7.629], [1.54, 3.85, 7.766], [5.774, 7.904, 8.92], [2.765, 9.768, 8.998], [3.032, 4.016, 9.048], [4.3, 10.79, 9.033], [5.924, 9.867, 8.981], [5.893, 1.897, 9.188], [2.84, 5.938, 9.18], [5.773, 6.04, 9.232], [4.304, 0.93, 9.254], [2.731, 1.989, 9.268], [7.394, 9.911, 10.434], [1.367, 1.515, 10.514], [4.249, 11.573, 10.682], [4.229, -0.14, 10.74], [3.475, 4.056, 10.858], [6.206, 8.232, 10.83], [6.104, 6.175, 11.155], [3.148, 5.944, 11.132], [8.314, 9.623, 12.028], [4.747, 9.767, 12.065], [0.764, 2.038, 12.148], [5.053, 3.662, 12.375], [8.394, 11.816, 12.66], [7.608, 7.815, 13.033], [4.728, 11.394, 13.603], [1.923, 1.68, 14.077], [1.694, 5.23, 15.011], [4.024, 3.646, 15.277], [4.579, 6.631, 15.177], [5.574, 10.526, 15.426], [4.794, 1.091, 15.537], [2.728, 9.405, 15.489], [7.352, 7.457, 17.495], [8.521, 11.411, 17.868], [6.438, 3.512, 17.381], [4.392, 8.633, 17.68], [2.608, 0.935, 17.489], [3.446, 4.998, 17.592], [5.653, 10.573, 19.877], [3.587, 2.689, 19.713], [4.691, 6.533, 19.997], [2.713, 9.053, 19.938], [0.764, 1.411, 20.017], [1.765, 5.277, 19.866]]}, "structure_relaxed_in_r2scan": {"lattice_angstrom": [[5.808, 0.0, 0.0], [2.884, 11.902, 0.0], [-1.207, -4.381, 36.096]], "species": ["Ag", "Ag", "Ag", "Ag", "Ca", "Ca", "Ca", "O", "O", "Ca", "Ca", "Ca", "O", "O", "O", "Ca", "O", "Ga", "Ga", "O", "O", "O", "Ga", "Ga", "Ga", "O", "Ga", "O", "O", "Ga", "O", "O", "O", "O", "O", "Ga", "Ga", "O", "Ga", "Ga", "Ga", "Ga", "Ga", "O", "O", "O", "O", "O", "O", "Ga", "Ga", "Ga", "Ga", "O", "O", "O", "O", "O", "O", "Ga", "Ga", "Ga", "Ga", "O", "O", "O", "O", "O", "O", "Ga", "Ga", "Ga", "Ga", "O", "O", "O", "O", "O", "O", "Ga", "Ga", "Ga", "Ga", "O", "O", "O", "O", "O", "O", "Ga", "Ga", "Ga", "Ga", "O", "O", "O", "O", "O", "O", "Ga", "Ga", "Ga", "Ga", "O", "O", "O", "O", "O", "O", "Ga", "Ga", "Ga", "Ga", "O", "O", "O", "O", "O", "O", "Ga", "Ga", "Ga", "Ga", "O", "O", "O", "O", "O", "O", "Ga", "Ga", "O", "O", "O", "O", "Ga", "Ga", "O", "O", "Ga", "O", "Ga", "Ga", "O", "O", "O", "O", "Ga", "O", "Ga", "Ga", "O", "O", "O", "O", "Ga", "Ga", "O", "Ca", "O", "Ca", "Ca", "Ca", "O", "Ca", "Ag", "Ag", "Ca", "Ca", "Ag", "Ag", "Ca", "Ca", "Ca", "Ag", "Ag", "Ag", "Ca", "Ca", "Ca", "Ag", "Ag", "Ag"], "cartesian_positions_angstrom": [[4.506, 8.874, -14.034], [5.32, 5.206, -14.193], [2.926, 1.41, -13.968], [5.782, 2.47, -13.748], [7.431, 7.82, -13.572], [2.352, 4.372, -13.059], [8.494, 11.636, -12.513], [7.81, 9.545, -12.18], [1.859, 6.23, -11.972], [5.822, 10.198, -11.418], [4.092, 6.203, -11.068], [2.274, 1.616, -11.011], [4.165, 0.442, -10.871], [3.171, 3.867, -10.861], [4.184, 11.568, -10.837], [5.293, 3.195, -10.856], [4.424, 8.437, -10.805], [2.596, 8.79, -10.532], [7.068, 6.628, -10.221], [5.849, 5.038, -9.684], [5.992, 1.925, -9.152], [2.721, 5.93, -9.109], [4.444, 0.905, -9.12], [4.236, 10.956, -9.11], [5.489, 8.081, -9.138], [5.822, 9.939, -9.006], [2.91, 3.988, -8.976], [2.706, 9.971, -9.033], [2.9, 2.022, -8.89], [5.793, 4.857, -7.791], [4.439, 7.856, -7.573], [4.173, 4.054, -7.581], [1.562, 3.871, -7.58], [4.338, -0.0, -7.55], [4.355, 11.888, -7.554], [2.827, 7.004, -7.581], [1.36, 1.881, -7.602], [7.106, 8.028, -7.478], [7.272, 9.99, -7.568], [4.322, 10.805, -6.066], [4.349, 1.093, -6.073], [2.98, 4.059, -6.044], [5.717, 7.794, -6.079], [2.719, 9.937, -6.052], [5.956, 1.974, -6.07], [5.898, 9.826, -6.046], [2.768, 2.075, -6.032], [2.83, 5.978, -6.056], [5.837, 5.85, -6.172], [5.802, 4.873, -4.557], [2.89, 7.029, -4.557], [7.328, 10.013, -4.557], [1.364, 1.888, -4.557], [4.192, 3.996, -4.557], [4.5, 7.906, -4.557], [1.58, 3.888, -4.557], [7.111, 8.013, -4.557], [4.309, 0.045, -4.557], [4.382, 11.857, -4.557], [4.339, 10.824, -3.038], [4.352, 1.078, -3.038], [2.982, 4.062, -3.038], [5.709, 7.839, -3.038], [2.729, 9.947, -3.038], [5.962, 1.955, -3.038], [5.926, 9.839, -3.038], [2.766, 2.062, -3.038], [2.847, 5.996, -3.038], [5.844, 5.906, -3.038], [5.802, 4.873, -1.519], [2.89, 7.029, -1.519], [7.328, 10.013, -1.519], [1.364, 1.888, -1.519], [4.192, 3.996, -1.519], [4.5, 7.906, -1.519], [1.58, 3.888, -1.519], [7.111, 8.013, -1.519], [4.309, 0.045, -1.519], [4.382, 11.857, -1.519], [4.339, 10.824, 0.0], [4.352, 1.078, 0.0], [2.982, 4.062, 0.0], [5.709, 7.839, 0.0], [2.729, 9.947, 0.0], [5.962, 1.955, 0.0], [5.926, 9.839, 0.0], [2.766, 2.062, 0.0], [2.847, 5.996, 0.0], [5.844, 5.906, 0.0], [5.802, 4.873, 1.519], [2.89, 7.029, 1.519], [7.328, 10.013, 1.519], [1.364, 1.888, 1.519], [4.192, 3.996, 1.519], [4.5, 7.906, 1.519], [1.58, 3.888, 1.519], [7.111, 8.013, 1.519], [4.309, 0.045, 1.519], [4.382, 11.857, 1.519], [4.339, 10.824, 3.038], [4.352, 1.078, 3.038], [2.982, 4.062, 3.038], [5.709, 7.839, 3.038], [2.729, 9.947, 3.038], [5.962, 1.955, 3.038], [5.926, 9.839, 3.038], [2.766, 2.062, 3.038], [2.847, 5.996, 3.038], [5.844, 5.906, 3.038], [5.802, 4.873, 4.557], [2.89, 7.029, 4.557], [7.328, 10.013, 4.557], [1.364, 1.888, 4.557], [4.192, 3.996, 4.557], [4.5, 7.906, 4.557], [1.58, 3.888, 4.557], [7.111, 8.013, 4.557], [4.309, 0.045, 4.557], [4.382, 11.857, 4.557], [4.354, 10.824, 6.058], [4.329, 1.081, 6.095], [3.011, 4.065, 6.067], [5.72, 7.8, 6.03], [2.745, 9.953, 6.044], [5.936, 1.971, 6.066], [5.933, 9.838, 6.04], [2.747, 2.082, 6.114], [2.858, 5.984, 6.095], [5.852, 5.866, 6.121], [7.328, 10.035, 7.502], [1.267, 1.897, 7.596], [7.137, 7.996, 7.525], [4.351, 11.883, 7.57], [4.26, 3.942, 7.598], [4.484, 7.922, 7.541], [2.906, 6.99, 7.662], [5.833, 4.916, 7.723], [4.315, 0.058, 7.628], [1.578, 3.848, 7.72], [5.776, 7.918, 8.918], [2.775, 9.768, 8.984], [3.09, 4.005, 9.066], [4.312, 10.798, 9.046], [5.919, 9.874, 8.911], [5.892, 1.882, 9.177], [2.868, 5.928, 9.128], [5.807, 6.045, 9.179], [4.296, 0.913, 9.284], [2.725, 1.999, 9.277], [7.436, 9.866, 10.468], [1.338, 1.521, 10.559], [4.266, 11.579, 10.676], [4.251, -0.184, 10.733], [3.594, 4.128, 10.842], [6.263, 8.233, 10.765], [6.243, 6.101, 11.08], [3.181, 5.998, 11.083], [8.328, 9.605, 12.062], [4.763, 9.792, 12.128], [0.721, 2.051, 12.168], [5.056, 3.712, 12.511], [8.356, 11.809, 12.76], [7.639, 7.784, 13.093], [4.682, 11.42, 13.613], [1.904, 1.699, 14.136], [1.654, 5.254, 15.142], [3.955, 3.726, 15.333], [4.598, 6.663, 15.296], [5.525, 10.54, 15.428], [4.748, 1.176, 15.584], [2.669, 9.308, 15.574], [7.296, 7.448, 17.652], [8.482, 11.434, 17.85], [6.36, 3.49, 17.379], [4.349, 8.646, 17.745], [2.535, 0.985, 17.404], [3.371, 5.027, 17.674], [5.62, 10.639, 19.869], [3.567, 2.678, 19.685], [4.56, 6.534, 20.155], [2.738, 9.121, 20.011], [0.734, 1.358, 20.09], [1.609, 5.143, 19.895]]}}], "notes_on_the_results": {"notes": ["in cells 1, 2, 3 and 4 one or more of the contact's atoms have at least four O neighbours, as in their oxide, which the mixed layer's thickness can miss; the barrier is that of this reacted interface", "at electron barriers under 0.31 eV the Fermi level is inside r²SCAN's own conduction band, whose electrons may hold the barrier up", "in 3 of its 4 cells the two crystals have mixed, so the interface isn't abrupt: the barrier there is that of the mixed layer found, and not of the contact's own crystal and face, and the interface energy includes the heat of that reaction, as far as this thin cell and short search let it go", "the search could add or remove atoms at the chemical potentials given, as if from a reservoir, and the interface energy includes what that gained; had the two crystals been their only source, with pure elements left over, the same cells would give −1.07 J/m², or less if those elements reacted in turn", "in cell 2 the thin contact has sheared, changed its structure or lost its order, as most atoms in its middle have left its crystal's sites, and the interface energy includes what that gained", "the valence edge is the highest level on the k-mesh, without spin–orbit coupling, so the gap and the hole barrier may be a little over this method's converged values"]}, "run_times": ["structure search with the learned potential PET-MAD, 4 runs (183 to 202 atoms): 532 to 853 s each on 16 vCPUs (AMD EPYC, Intel Xeon).", "r²SCAN relaxation, 4 runs (183 to 202 atoms): 279 to 556 s each on 16 vCPUs (AMD EPYC).", "r²SCAN single point (191 atoms): 1,039 s on 16 vCPUs (AMD EPYC).", "r²SCAN single point, 3 runs (183 to 202 atoms): 230 to 276 s each on 16 vCPUs (AMD EPYC)."]}